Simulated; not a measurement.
{"formula": "MoO2Br2", "space_group": "Cc", "property": "effective masses", "method": {"name": "r²SCAN+rVV10 without spin–orbit coupling or phonons, as the bare bands' conductivity masses, averaged over each edge's carriers at 300 K", "program": "The DFT code and BoltzTraP2 26.3.1", "known_error": "In our tests against HSE06 with spin–orbit coupling, r²SCAN's mean masses were 8% off for the electrons of 12 semiconductors and 13% off for the holes of nine, which were mostly too light."}, "notes": ["The layers lie in the bc plane.", "A carrier's mass is the harmonic mean over directions.", "The distance to the next band is the least at one k-point, among the states within 0.1 eV of the edge.", "Values are capped at 50 mₑ. A heavier mass is only rough, and the interpolation's noise can make it far too light.", "Coordinates of k are in the reciprocal axes of the conventional cell.", "The remaining notes are on the crystal's structure and ground state.", "The gap in r²SCAN+rVV10 is typically 20 to 30% too narrow, by our tests."], "structure": {"cell": {"a": 15.43, "b": 3.91, "c": 7.65, "beta": 104.21}, "sites": [["Mo", "4a", 0, 0.0686, 0], ["O", "4a", 0, 0.0111, 0.7742], ["O", "4a", 0, 0.4927, 0.5197], ["Br", "4a", 0.1611, 0.0198, 0.6227], ["Br", "4a", 0.3389, 0.4805, 0.9632]], "relaxed_in": "r²SCAN+rVV10", "starting_structure": "a calculated one from the Materials Project"}, "values": {"electron_mass_mₑ": 1.1, "electron_masses_by_direction_mₑ": {"along c": 0.46, "along b": 1.6, "normal to the bc plane": "over 50"}, "electron_mass_within_layers_mₑ": 0.71, "electron_density_of_states_mass_mₑ": 2.7, "effective_density_of_conduction_states_at_300_K_per_cm3": 1.1e+20, "conduction_bottom_at": "zone-boundary point k = (1, 0, 0)", "distance_to_the_next_conduction_band_eV": 0.09, "hole_mass_mₑ": 1.5, "hole_masses_by_direction_mₑ": {"along c": 0.73, "normal to the bc plane": 1.9, "along b": 17}, "hole_mass_within_layers_mₑ": 1.4, "hole_density_of_states_mass_mₑ": 4.6, "effective_density_of_valence_states_at_300_K_per_cm3": 2.5e+20, "valence_top_at": "Γ", "distance_to_the_next_valence_band_eV": 0.02}, "ground_state": {"method": "r²SCAN+rVV10", "program": "dft", "energy_above_hull_meV_per_atom": 0, "magnetic_order": "none"}, "notes_on_the_results": {"notes": ["Electrons, whose edge lies at the zone-boundary point k = (1, 0, 0): 0.46 mₑ along c, 1.55 along b and 170 normal to the bc plane, with a harmonic mean of 1.07. Within the layers the mass runs from 0.46 mₑ along c to 1.55 along b, with a harmonic mean of 0.71. Their density-of-states mass, with all bands and valleys, is 2.73 mₑ. At the edge's own wavevector, the next band lies 0.20 eV higher. Among the states within 0.1 eV of the edge, that vertical distance falls to about 0.09 eV."]}, "run_times": {"this_property": ["r²SCAN+rVV10 single point with band energies, 5 runs (10 atoms, 36 k-points): from 9 s (bands at 80 k-points) to 16 s (bands at 320 k-points) on 16 vCPUs (AMD EPYC), summing to 56 s.", "r²SCAN+rVV10 single point with band energies (10 atoms, 36 k-points, bands at 1 k-point): 7 s on 4 vCPUs (AMD EPYC).", "BoltzTraP2, band interpolation and Boltzmann transport (10 atoms, 8 bands, 594 irreducible k-points): 13 s on 4 vCPUs (AMD EPYC).", "Together these used 16 vCPU-minutes."]}}